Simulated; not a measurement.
{"formula": "CsRb5Bi2", "space_group": "P3m1", "property": "band gap under pressure", "method": {"name": "r²SCAN+rVV10, from cells of slightly less and more volume with the shape and atoms relaxed, at 0 K", "program": "dft", "known_error": "In our tests of r²SCAN on nine mostly stiff crystals without moments, the gap's dE/d ln V was on average 1.0 eV from the measured one and its dE/dP 7 meV per GPa, though a soft crystal's error per GPa can be many times that."}, "notes": ["The remaining notes are on the crystal's structure and ground state.", "Without spin–orbit coupling, the gap in r²SCAN+rVV10 of a compound of Pb, Bi or Po can be far wider than the real one, as it is in PbTe and Bi₂Te₃.", "With spin–orbit coupling a gap in r²SCAN+rVV10 is usually too narrow, so it needn't be nearer the real one than the gap without."], "caution": "Some of these results are doubtful; see the notes after them.", "structure": {"cell": {"a": 6.426, "c": 11.464}, "sites": [["Cs", "1a", 0, 0, 0], ["Rb", "1a", 0, 0, 0.3317], ["Rb", "1b", "1/3", "2/3", 0.4962], ["Rb", "1b", "1/3", "2/3", 0.8303], ["Rb", "1c", "2/3", "1/3", 0.1688], ["Rb", "1c", "2/3", "1/3", 0.6545], ["Bi", "1a", 0, 0, 0.6601], ["Bi", "1b", "1/3", "2/3", 0.1675]], "relaxed_in": "r²SCAN+rVV10", "starting_structure": "a calculated one from the Open Quantum Materials Database"}, "values": {"gap_slope_with_pressure_meV_per_GPa": 70.0, "gap_slope_with_log_volume_eV": -0.74, "least_direct_gap_slope_with_log_volume_eV": -1.15, "hydrostatic_bulk_modulus_GPa": 10.6}, "ground_state": {"method": "r²SCAN+rVV10", "program": "dft", "energy_above_hull_meV_per_atom": 19, "band_gap_eV": 0.15, "band_gap_with_spin_orbit_eV": 0.0, "magnetic_order": "none"}, "notes_on_the_results": {"notes": ["With 1% less and more volume (steps of 0.01 in ln V), and the shape and atoms relaxed, the pressure changes by +0.11 and −0.10 GPa, which is a bulk modulus of 10.6 GPa. Each 1% of volume changes a by 0.32% and c by 0.37%.", "The r²SCAN+rVV10 gap changes by +7 meV when squeezed and by −7 meV when stretched, so dE/d ln V is −0.74 eV and dE/dP is 70.0 meV per GPa.", "The least direct gap changes by +12 meV when squeezed and by −11 meV when stretched, so its dE/d ln V is −1.15 eV and its dE/dP is 108.3 meV per GPa.", "A slope of under 1 eV in the volume is within the method's error, so even its sign is unsure.", "Spin–orbit coupling closes the gap in r²SCAN+rVV10, so these values, which leave it out, may be far off.", "The remaining notes are on the crystal's structure and ground state.", "Spin–orbit coupling takes the ground state's density of states at the Fermi level from 0.00 to 0.77 per eV per atom."]}, "run_times": {"this_property": ["r²SCAN+rVV10 relaxation in a fixed cell, 5 runs (8 atoms, 144 k-points): from 9 s (1 step) to 29 s (5 steps) on 16 vCPUs (Intel Xeon), summing to 83 s.", "r²SCAN+rVV10 single point with band energies, 2 runs (8 atoms, 75 k-points, bands at 68 k-points): 11 to 23 s each on 16 vCPUs (Intel Xeon).", "Together these used 31 vCPU-minutes."]}}